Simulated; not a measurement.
{"formula": "BiAuS2", "space_group": "R-3m", "property": "shifts of the vibrations at Γ with pressure", "method": {"name": "harmonic modes at Γ, from force constants by displacements in r²SCAN+rVV10, in cells with 2% less and more volume, with the shape and atoms relaxed", "program": "The DFT code, with our own scripts for the modes and their slopes", "known_error": "In our tests on 14 insulators without moments, half of 62 measured slopes, all under 10 cm⁻¹ per GPa, were met within 0.4, and nine in ten within 1.1."}, "notes": ["A Grüneisen parameter is −d ln ν/d ln V, and a slope is that times the frequency over the bulk modulus, both at zero pressure and 0 K.", "Under 50 cm⁻¹ neither a Grüneisen parameter nor a slope counts as a value, since a small error in the forces can change them much.", "In our tests, two codes' Grüneisen parameters differed by up to 0.15 for lines above 170 cm⁻¹, and mostly by up to 0.4 for those from 90 to 150, and none under 90 was compared. For a line near 90 cm⁻¹ that pressure softens fast, they were −5.9 and −4.4.", "Polar modes are taken at their transverse frequencies.", "Wavevectors q are in the reciprocal axes of the conventional cell.", "The vibrations are calculated without spin–orbit coupling, which can shift them with such heavy atoms.", "The remaining notes are on the crystal's structure and ground state.", "Without spin–orbit coupling, the gap in r²SCAN+rVV10 of a compound of Pb, Bi or Po can be far wider than the real one, as it is in PbTe and Bi₂Te₃.", "With spin–orbit coupling a gap in r²SCAN+rVV10 is usually too narrow, so it needn't be nearer the real one than the gap without."], "caution": "Some of these results are doubtful; see the notes after them.", "structure": {"cell": {"a": 4.165, "c": 22.36}, "sites": [["Bi", "3a", 0, 0, 0], ["Au", "3b", 0, 0, 0.5], ["S", "6c", 0, 0, 0.3987]], "relaxed_in": "r²SCAN+rVV10", "starting_structure": "a calculated one from the Alexandria database"}, "values": {"highest_mode_slope_cm-1_per_GPa": 7.8, "highest_mode_gruneisen_parameter": 0.86, "least_gruneisen_parameter_of_modes_from_50_cm-1": 0.46, "modes": [{"frequency_cm-1": 41, "symmetry": "Eu", "allowed_in": "infrared", "gruneisen_parameter": null, "slope_cm-1_per_GPa": null, "kinetic_energy_and_motion": "Au 54%, Bi 46%"}, {"frequency_cm-1": 128, "symmetry": "A2u", "allowed_in": "infrared", "gruneisen_parameter": 1.5, "slope_cm-1_per_GPa": 4.5, "kinetic_energy_and_motion": "Bi 54%, Au 43%"}, {"frequency_cm-1": 176, "symmetry": "Eu", "allowed_in": "infrared", "gruneisen_parameter": 0.85, "slope_cm-1_per_GPa": 3.4, "kinetic_energy_and_motion": "S 86%; bends AuS₂ groups"}, {"frequency_cm-1": 209, "symmetry": "Eg", "allowed_in": "Raman", "gruneisen_parameter": 0.46, "slope_cm-1_per_GPa": 2.2, "kinetic_energy_and_motion": "S 100%; turns AuS₂ groups"}, {"frequency_cm-1": 372, "symmetry": "A2u", "allowed_in": "infrared", "gruneisen_parameter": 1.08, "slope_cm-1_per_GPa": 9.2, "kinetic_energy_and_motion": "S 84%; stretches Au–S antisymmetrically"}, {"frequency_cm-1": 397, "symmetry": "A1g", "allowed_in": "Raman", "gruneisen_parameter": 0.86, "slope_cm-1_per_GPa": 7.8, "kinetic_energy_and_motion": "S 100%; stretches Au–S symmetrically"}], "bulk_modulus_GPa": 44, "percent_change_of_axes_for_1_percent_of_volume": {"a": 0.57, "c": -0.13}}, "ground_state": {"method": "r²SCAN+rVV10", "program": "dft", "energy_above_hull_meV_per_atom": 91, "magnetic_order": "none"}, "notes_on_the_results": {"notes": ["Its harmonic spectrum, by frozen waves, has a mode of 11i cm⁻¹ at q = (0, 1/2, 1), so the crystal may distort at 0 K, and all of this is for the undistorted structure.", "The remaining notes are on the crystal's structure and ground state.", "Another structure of this formula, one built by analogy with a form of AgBiS₂, in space group P3_221, lies 36 meV per atom below the crystal."]}, "run_times": {"this_property": ["r²SCAN+rVV10 relaxation in a fixed cell, 5 runs (4 atoms, 392 k-points): from 8 s (1 step) to 14 s (3 steps) on 4 vCPUs (AMD EPYC), summing to 56 s.", "r²SCAN+rVV10 finite-difference Γ-point phonons with their ground state, 3 runs (4 atoms, 196 k-points): 16 to 21 s each on 16 vCPUs (Intel Xeon), summing to 57 s.", "Together these used 19 vCPU-minutes."]}}